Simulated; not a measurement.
{"formula": "Tl2TeO3", "space_group": "P2_1/c", "property": "effective masses", "method": {"name": "r²SCAN+rVV10 without spin–orbit coupling or phonons, as the bare bands' conductivity masses, averaged over each edge's carriers at 300 K", "program": "The DFT code and BoltzTraP2 26.3.1", "known_error": "In our tests against HSE06 with spin–orbit coupling, r²SCAN's mean masses were 8% off for the electrons of 12 semiconductors and 13% off for the holes of nine, which were mostly too light."}, "notes": ["The layers lie in the ab plane.", "A carrier's mass is the harmonic mean over directions.", "The distance to the next band is the least at one k-point, among the states within 0.1 eV of the edge.", "Spin–orbit coupling on its heavy atoms can change the masses markedly.", "Coordinates of k are in the reciprocal axes of the conventional cell.", "The remaining notes are on the crystal's structure and ground state.", "The gap in r²SCAN+rVV10 is typically 20 to 30% too narrow, by our tests."], "values": {"electron_mass_mₑ": 1.1, "electron_masses_by_direction_mₑ": {"along b": 0.78, "at 4° from the normal to the ab plane": 0.92, "at 4° from a": 2.7}, "electron_mass_within_layers_mₑ": 1.2, "electron_density_of_states_mass_mₑ": 2.3, "effective_density_of_conduction_states_at_300_K_per_cm3": 8.7e+19, "conduction_bottom_at": "near k = (0, 0.34, 0)", "distance_to_the_next_conduction_band_eV": 0.0, "hole_mass_mₑ": 2.6, "hole_masses_by_direction_mₑ": {"normal to the ab plane": 1.8, "along b": 2.8, "along a": 4.0}, "hole_mass_within_layers_mₑ": 3.3, "hole_density_of_states_mass_mₑ": 5.6, "effective_density_of_valence_states_at_300_K_per_cm3": 3.3e+20, "valence_top_at": "near k = (0, 0.25, 0)", "distance_to_the_next_valence_band_eV": 0.0}, "structure": {"cell": {"a": 8.877, "b": 4.824, "c": 11.693, "beta": 109.48}, "sites": [["Tl", "4e", 0.0044, 0.2348, 0.3854], ["Tl", "4e", 0.3079, 0.2305, 0.1884], ["Te", "4e", 0.3339, 0.7494, 0.4291], ["O", "4e", 0.1142, 0.7006, 0.3424], ["O", "4e", 0.3312, 0.1384, 0.4265], ["O", "4e", 0.4078, 0.6956, 0.2976]], "relaxed_in": "r²SCAN+rVV10", "starting_structure": "a calculated one from the Materials Cloud three-dimensional crystals database, as copied in the data set Massive Atomic Diversity"}, "ground_state": {"method": "r²SCAN+rVV10", "program": "dft", "energy_above_hull_meV_per_atom": 0, "magnetic_order": "none"}, "run_times": {"this_property": ["r²SCAN+rVV10 single point with band energies, 6 runs (24 atoms, 18 k-points): from 11 s (bands at 19 k-points) to 62 s (bands at 320 k-points) on 16 vCPUs (AMD EPYC), summing to 4.0 min.", "r²SCAN+rVV10 single point with band energies (24 atoms, 18 k-points, bands at 1 k-point): 15 s on 4 vCPUs (AMD EPYC).", "BoltzTraP2, band interpolation and Boltzmann transport (24 atoms, 9 bands, 560 irreducible k-points): 20 s on 4 vCPUs (AMD EPYC).", "Together these used 66 vCPU-minutes."]}}